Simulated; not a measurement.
{"series": "Core levels after adsorption of the carboxylic acids, RCOOH, on bare RuAl(110)", "what_changes": "the group R", "about": "These values are gathered from the members' own records, and the series may have further members that aren't given here. A pair of members is compared in the methods that have both. The methods disagree on it if two put it in opposite orders, each by more than any stated margin, and it's otherwise too close to tell if one is within that margin. Signs are counted likewise. A percentage is null where the mean size is within the margin. Agreement between methods doesn't show that they're right.", "quantities": [{"quantity": "O 1s binding energy from the Fermi level, in eV", "methods_and_checks": ["Plane-wave PAW DFT in VASP 6.6.1, as the difference of total energies with and without a core hole, corrected on a surface for the hole's periodic images. Each functional takes the same structure, which r²SCAN+rVV10 in our DFT code relaxed, mostly from a learned potential's proposal. Each element's binding energies are tied to one measured line, so the functionals' agreement on their size shows little, and it's their changes between members that test them. The runs have a frozen core, and on our test molecules r²SCAN's 2p shifts of Al, Si, P and S were on average 6 to 7% larger than all-electron PySCF's, by up to 0.6 eV, and some metals' were off by as large a share or more. A small shift whose initial- and final-state parts nearly cancel can be off by a larger one. A member with unlike atoms of an element gives the sort that its note names. Unless the quantity names an element, that atom can be of another element from one member to the next, as the one that binds comes first. Outside metals each face has its own zero, its vacuum level, so a change of binding energy between faces includes that of their potentials, and spectra wouldn't show it as it stands. Members can differ in their site and coverage, and their own records have the known errors."], "members": [{"member": "HCOOH", "note": "1s of O in HCOOH, bonded to C, and to Al and Ru of the surface; its sort is unchecked against measurements", "r²SCAN": 531.37, "RPBE": 531.39, "PBEsol": 531.56}, {"member": "AcOH", "note": "1s of O in AcOH, bonded to C, and to Al and Ru of the surface; its sort is unchecked against measurements", "r²SCAN": 531.47, "RPBE": 531.48, "PBEsol": 531.65}, {"member": "EtCOOH", "note": "1s of O in EtCOOH, bonded to C, and to Al and Ru of the surface; its sort is unchecked against measurements", "r²SCAN": 531.37, "RPBE": 531.37, "PBEsol": 531.55}, {"member": "CF3COOH", "note": "1s of O in CF3COOH, bonded to C, and to Al and Ru of the surface; its sort is unchecked against measurements", "r²SCAN": 531.39, "RPBE": 531.38, "PBEsol": 531.56}], "agreement": {"margin": 0.1, "all methods": {"on_each_member's_sign": {"agree": 4, "disagree": 0}, "on_each_pair's_order": {"agree": 0, "disagree": 0, "too_close_to_tell": 6}}, "RPBE against r²SCAN": {"on_each_member's_sign": {"agree": 4, "disagree": 0}, "on_each_pair's_order": {"agree": 0, "disagree": 0, "too_close_to_tell": 6}, "mean_difference": 0.005, "mean_absolute_difference_as_percent_of_the_mean_size": 0.0, "mean_absolute_difference_in_changes_between_members_as_percent_of_their_mean_size": null}, "PBEsol against r²SCAN": {"on_each_member's_sign": {"agree": 4, "disagree": 0}, "on_each_pair's_order": {"agree": 0, "disagree": 0, "too_close_to_tell": 6}, "mean_difference": 0.18, "mean_absolute_difference_as_percent_of_the_mean_size": 0.0, "mean_absolute_difference_in_changes_between_members_as_percent_of_their_mean_size": null}}}, {"quantity": "shift of the named atom's line from the free molecule's, in eV", "methods_and_checks": ["Plane-wave PAW DFT in VASP 6.6.1, as the difference of total energies with and without a core hole, corrected on a surface for the hole's periodic images. Each functional takes the same structure, which r²SCAN+rVV10 in our DFT code relaxed, mostly from a learned potential's proposal. Each element's binding energies are tied to one measured line, so the functionals' agreement on their size shows little, and it's their changes between members that test them. The runs have a frozen core, and on our test molecules r²SCAN's 2p shifts of Al, Si, P and S were on average 6 to 7% larger than all-electron PySCF's, by up to 0.6 eV, and some metals' were off by as large a share or more. A small shift whose initial- and final-state parts nearly cancel can be off by a larger one. A member with unlike atoms of an element gives the sort that its note names. Unless the quantity names an element, that atom can be of another element from one member to the next, as the one that binds comes first. Outside metals each face has its own zero, its vacuum level, so a change of binding energy between faces includes that of their potentials, and spectra wouldn't show it as it stands. Members can differ in their site and coverage, and their own records have the known errors."], "members": [{"member": "HCOOH", "note": "1s of O in HCOOH, bonded to C, and to Al and Ru of the surface; counted from free HCOOH's O bonded to C; its sort is unchecked against measurements", "RPBE": -2.83, "PBEsol": -2.6}, {"member": "AcOH", "note": "1s of O in AcOH, bonded to C, and to Al and Ru of the surface; counted from free AcOH's O bonded to C; its sort is unchecked against measurements", "RPBE": -2.03, "PBEsol": -1.81}, {"member": "EtCOOH", "note": "1s of O in EtCOOH, bonded to C, and to Al and Ru of the surface; counted from free EtCOOH's O bonded to C; its sort is unchecked against measurements", "RPBE": -2.0, "PBEsol": -1.78}, {"member": "CF3COOH", "note": "1s of O in CF3COOH, bonded to C, and to Al and Ru of the surface; counted from free CF3COOH's O bonded to C; its sort is unchecked against measurements", "RPBE": -3.32, "PBEsol": -3.13}]}, {"quantity": "C 1s binding energy from the Fermi level, in eV", "methods_and_checks": ["Plane-wave PAW DFT in VASP 6.6.1, as the difference of total energies with and without a core hole, corrected on a surface for the hole's periodic images. Each functional takes the same structure, which r²SCAN+rVV10 in our DFT code relaxed, mostly from a learned potential's proposal. Each element's binding energies are tied to one measured line, so the functionals' agreement on their size shows little, and it's their changes between members that test them. The runs have a frozen core, and on our test molecules r²SCAN's 2p shifts of Al, Si, P and S were on average 6 to 7% larger than all-electron PySCF's, by up to 0.6 eV, and some metals' were off by as large a share or more. A small shift whose initial- and final-state parts nearly cancel can be off by a larger one. A member with unlike atoms of an element gives the sort that its note names. Unless the quantity names an element, that atom can be of another element from one member to the next, as the one that binds comes first. Outside metals each face has its own zero, its vacuum level, so a change of binding energy between faces includes that of their potentials, and spectra wouldn't show it as it stands. Members can differ in their site and coverage, and their own records have the known errors."], "members": [{"member": "HCOOH", "note": "1s of C in HCOOH, bonded to H and 2 O, and to Ru of the surface; its sort is unchecked against measurements", "r²SCAN": 286.59, "RPBE": 286.56, "PBEsol": 286.69}, {"member": "AcOH", "note": "1s of C in AcOH, bonded to 2 O and C, and to Ru of the surface; its sort is unchecked against measurements", "r²SCAN": 286.84, "RPBE": 286.81, "PBEsol": 286.97}, {"member": "EtCOOH", "note": "1s of C in EtCOOH, bonded to 2 O and C, and to Ru of the surface; its sort is unchecked against measurements", "r²SCAN": 286.64, "RPBE": 286.61, "PBEsol": 286.78}, {"member": "CF3COOH", "note": "1s of C in CF3COOH, bonded to 2 O and C, and to Ru of the surface; its sort is unchecked against measurements", "r²SCAN": 286.96, "RPBE": 286.9, "PBEsol": 287.06}], "agreement": {"margin": 0.1, "all methods": {"on_each_member's_sign": {"agree": 4, "disagree": 0}, "on_each_pair's_order": {"agree": 4, "disagree": 0, "too_close_to_tell": 2}}, "RPBE against r²SCAN": {"on_each_member's_sign": {"agree": 4, "disagree": 0}, "on_each_pair's_order": {"agree": 4, "disagree": 0, "too_close_to_tell": 2}, "mean_difference": -0.0375, "mean_absolute_difference_as_percent_of_the_mean_size": 0.0, "mean_absolute_difference_in_changes_between_members_as_percent_of_their_mean_size": 6.9}, "PBEsol against r²SCAN": {"on_each_member's_sign": {"agree": 4, "disagree": 0}, "on_each_pair's_order": {"agree": 4, "disagree": 0, "too_close_to_tell": 2}, "mean_difference": 0.118, "mean_absolute_difference_as_percent_of_the_mean_size": 0.0, "mean_absolute_difference_in_changes_between_members_as_percent_of_their_mean_size": 11.5}}}, {"quantity": "shift from the substrate's own line, of a surface atom that the species has changed, in eV", "methods_and_checks": ["Plane-wave PAW DFT in VASP 6.6.1, as the difference of total energies with and without a core hole, corrected on a surface for the hole's periodic images. Each functional takes the same structure, which r²SCAN+rVV10 in our DFT code relaxed, mostly from a learned potential's proposal. Each element's binding energies are tied to one measured line, so the functionals' agreement on their size shows little, and it's their changes between members that test them. The runs have a frozen core, and on our test molecules r²SCAN's 2p shifts of Al, Si, P and S were on average 6 to 7% larger than all-electron PySCF's, by up to 0.6 eV, and some metals' were off by as large a share or more. A small shift whose initial- and final-state parts nearly cancel can be off by a larger one. A member with unlike atoms of an element gives the sort that its note names. Unless the quantity names an element, that atom can be of another element from one member to the next, as the one that binds comes first. Outside metals each face has its own zero, its vacuum level, so a change of binding energy between faces includes that of their potentials, and spectra wouldn't show it as it stands. Members can differ in their site and coverage, and their own records have the known errors."], "members": [{"member": "HCOOH", "note": "3d5/2 of surface Ru bonded to 6 Al and 4 Ru, and to C and O of the species; its sort is unchecked against measurements", "r²SCAN": 0.51, "RPBE": 0.47, "PBEsol": 0.47}, {"member": "AcOH", "note": "3d5/2 of surface Ru bonded to 6 Al and 4 Ru, and to C and O of the species; its sort is unchecked against measurements", "r²SCAN": 0.46, "RPBE": 0.43, "PBEsol": 0.43}, {"member": "EtCOOH", "note": "3d5/2 of surface Ru bonded to 6 Al and 4 Ru, and to C and O of the species; its sort is unchecked against measurements", "r²SCAN": 0.49, "RPBE": 0.46, "PBEsol": 0.45}, {"member": "CF3COOH", "note": "3d5/2 of surface Ru bonded to 6 Al and 4 Ru, and to C and O of the species; its sort is unchecked against measurements", "r²SCAN": 0.54, "RPBE": 0.5, "PBEsol": 0.5}], "agreement": {"margin": 0.1, "all methods": {"on_each_member's_sign": {"agree": 4, "disagree": 0}, "on_each_pair's_order": {"agree": 0, "disagree": 0, "too_close_to_tell": 6}}, "RPBE against r²SCAN": {"on_each_member's_sign": {"agree": 4, "disagree": 0}, "on_each_pair's_order": {"agree": 0, "disagree": 0, "too_close_to_tell": 6}, "mean_difference": -0.035, "mean_absolute_difference_as_percent_of_the_mean_size": 7.0, "mean_absolute_difference_in_changes_between_members_as_percent_of_their_mean_size": null}, "PBEsol against r²SCAN": {"on_each_member's_sign": {"agree": 4, "disagree": 0}, "on_each_pair's_order": {"agree": 0, "disagree": 0, "too_close_to_tell": 6}, "mean_difference": -0.0375, "mean_absolute_difference_as_percent_of_the_mean_size": 7.5, "mean_absolute_difference_in_changes_between_members_as_percent_of_their_mean_size": null}}}]}